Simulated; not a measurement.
{"formula": "RbU(BO3)2", "space_group": "R-3", "property": "electric field gradients and quadrupole couplings", "method": {"name": "r²SCAN+U (U = 1 eV on uranium)", "program": "dft", "known_error": "In our tests on 74 crystals, none a known magnet or with a U, 83 quadrupole couplings lay typically 10% from the measured ones, but small ones can be far off, and in four salts with nearly degenerate d orbitals Fe's Mössbauer splittings were mostly 1.6 to 3 times too large."}, "notes": ["The gradients are for atoms at rest. Vzz is the tensor's principal value of largest size. A coupling is the size of eQVzz/h, for the isotope's tabulated quadrupole moment Q (Stone, IAEA, INDC(NDS)-0833, 2021).", "Spin–orbit coupling is left out, which can move the gradients at and beside U. In our tests it moved some heavy elements' by next to nothing, and Bi's in Bi₂Se₃ by over half.", "The gradients are those of the magnetic state, whose order, uneven filling of the orbitals or slight distortion can give a site a gradient or an asymmetry that the structure's symmetry forbids. Where it makes a site's atoms differ, the largest is given. An NQR line leaves out the hyperfine field of that order, which would split it.", "The remaining notes are on the crystal's structure and ground state.", "The ground state's moments on uranium are the spins alone, without the orbital moments that spin–orbit coupling brings. The real moments on uranium, and their order, may be quite different, or they may vanish.", "In our tests on UO₂, CeO₂ and CeF₃, the gap in r²SCAN+U was about 1 to 3 eV too narrow (against the measured gaps in Chen and Kaltsoyannis, J. Phys. Chem. C 126, 11426, 2022; Lukens et al., Chemical Science, 2023; and Itoh et al., Journal of Luminescence, 2009).", "With spin–orbit coupling a gap in r²SCAN+U is usually too narrow, so it needn't be nearer the real one than the gap without.", "r²SCAN+U can choose the wrong magnetic order, or give one to a crystal that really has none."], "caution": "Some of these results are doubtful; see the notes after them.", "values": {"sites": {"Rb": {"Vzz_1e21_V_per_m2": 0.57, "asymmetry": 0.0, "isotope": "87Rb", "quadrupole_coupling_size_MHz": 1.85, "highest_NQR_line_MHz": 0.923}, "U": {"Vzz_1e21_V_per_m2": null}, "B": {"Vzz_1e21_V_per_m2": 2.63, "asymmetry": 0.0, "Vzz_axis": "along c", "isotope": "11B", "quadrupole_coupling_size_MHz": 2.58, "highest_NQR_line_MHz": 1.29}, "O": {"Vzz_1e21_V_per_m2": -5.57, "asymmetry": 0.96, "isotope": "17O", "quadrupole_coupling_size_MHz": 3.45, "highest_NQR_line_MHz": 0.918}}}, "structure": {"cell": {"a": 5.349, "c": 18.005}, "sites": [["Rb", "3a", 0, 0, 0], ["U", "3b", 0, 0, 0.5], ["B", "6c", 0, 0, 0.235], ["O", "18f", 0.0416, 0.4752, 0.9024]], "relaxed_in": "r²SCAN+U (U = 1 eV on uranium)", "starting_structure": "a calculated one from the Alexandria database"}, "ground_state": {"method": "r²SCAN+U", "program": "dft", "energy_above_hull_meV_per_atom": 12, "magnetic_order": "antiferromagnetic", "kind_of_order_is_decided_in_this_method": false}, "notes_on_the_results": {"notes": ["In 10²¹ V/m², Vzz comes out as +8.65 (asymmetry 0.00) at U. That isn't given as a value, since the f shell may be partly filled, and this calculation can't be relied on for which of its orbitals are filled.", "By Löwdin's projections, B's p orbital along the axis of Vzz holds 0.52 electrons, and the two across it 0.63 each on average. These counts move charge from anions to cations, so they compare only between sites with like neighbours, and to about 0.03 electron. In our tests an imbalance of under 0.2 electron followed the gradient poorly.", "Where the asymmetry is near 1, Vzz's sign and axis say little.", "The remaining notes are on the crystal's structure and ground state.", "The magnetic order is undecided, since the lowest states are too close to rank with confidence.", "The gap depends on the order: in r²SCAN+U and on the same k-points, another state, with a net moment of 1.0 μB per formula unit, has a gap that is 0.20 eV narrower.", "The electrons with a U may settle in several states, and this is the lowest that a search found in this cell."]}, "run_times": {"this_property": ["r²SCAN+U single point with electric field gradients (20 atoms, 144 k-points, spin-polarised): 34 s on 16 vCPUs (Intel Xeon).", "r²SCAN+U single point (20 atoms, 144 k-points, spin-polarised): 38 s on 16 vCPUs (AMD EPYC).", "Together these used 19 vCPU-minutes."]}}